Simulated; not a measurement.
{"formula": "Li2NiMn3O8", "space_group": "P4_332", "property": "Bader charges", "method": {"name": "r²SCAN+U (U = 2.4 eV on Ni and 1.7 eV on Mn), with Bader's analysis of the density", "program": "our DFT code", "known_error": "In our tests on over 100 crystals, our DFT code's and VASP's mean charges of an element differed by 0.01 e in the median, and by about 0.3 e at most, in perchlorates, where our DFT code's match a calculation with all the electrons."}, "notes": ["A Bader charge is not an oxidation state: in a salt it's usually smaller, and in an alloy it also counts how the atoms share the space.", "Our own script averages the atoms' charges, and gives any maximum of the density on a bond between two like atoms of a non-metal or metalloid to those atoms.", "The remaining notes are on the crystal's structure and ground state.", "In our tests on oxides, the gap in r²SCAN with a U missed measured ones by 0.5 eV on average, and was about as often too wide as too narrow.", "r²SCAN+U can choose the wrong magnetic order, or give one to a crystal that really has none."], "values": {"mean_charges_e": {"Li": 0.9, "Ni": 1.31, "Mn": 2.0, "O": -1.14}, "mean_basin_volumes_Å3": {"Li": 3.1, "Ni": 8.9, "Mn": 6.6, "O": 12.7}}, "structure": {"cell": {"a": 8.17}, "sites": [["Li", "8c", 0.5036, 0.5036, 0.5036], ["Ni", "4a", 0.125, 0.125, 0.125], ["Mn", "12d", 0.125, 0.6207, 0.6293], ["O", "8c", 0.3655, 0.3655, 0.3655], ["O", "24e", 0.1, 0.8745, 0.1073]], "relaxed_in": "r²SCAN+U (U = 2.4 eV on Ni and 1.7 eV on Mn)", "starting_structure": "a calculated one from the Materials Project"}, "ground_state": {"method": "r²SCAN+U", "program": "our DFT code", "energy_above_hull_meV_per_atom": 0, "magnetic_order": "ferrimagnetic"}, "run_times": {"this_property": ["Our DFT code, r²SCAN+U single point with Bader charges (56 atoms, 5×5×5 k-mesh, spin-polarised): 87 s on 16 vCPUs (AMD EPYC)."]}}